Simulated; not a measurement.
{"series": "Reduction of V(V) with 2 × L, at a net charge of +1, to V(IV), with no proton", "what_changes": "the ligand L", "about": "These values are gathered from the members' own records, and the series may have further members that aren't given here. A pair of members is compared in the methods that have both. The methods disagree on it if two put it in opposite orders, each by more than any stated margin, and it's otherwise too close to tell if one is within that margin. Signs are counted likewise. A percentage is null where the mean size is within the margin. Agreement between methods doesn't show that they're right.", "quantities": [{"quantity": "standard potential against the hydrogen electrode, in V, with 12 outer waters", "methods_and_checks": ["Single points in def2-TZVPD and SMD water, with any CCSD(T) in a local approximation (DLPNO) and near its basis limit, on B3LYP-D4's structures and vibrations of the lowest forms that a learned potential proposed, at 25 °C. Any CCSD(T) has ωB97M-V's outer waters. All methods share their arrangements, which scatter by about 6 kJ/mol a solute, so small differences between members may be chance. Against 76 potentials that were measured, or follow from measured constants, ωB97M-V's values with 12 outer waters were 0.20 V off on average (34% of their mean size), with a mean error of +0.12. The other methods' average misses were: PBE0-D3(BJ) 0.19, r²SCAN-D4 0.31, CCSD(T) 0.08 (on 12). Between like-charged cases that differ only in the ion or the ligand, the 104 changes were off by 35% of their measured mean size, and 96% of the 83 of 0.2 V or more had the right sign. Within one oxidation state, the 46 changes were off by 14% of their measured mean size, and 100% of the 35 of 0.2 V or more had the right sign. The check of ωB97M-V, whose marks were 0.3 V, 50% and 85%, was passed."], "members": [{"member": "chloride", "note": "[VOCl₂(H₂O)₃]⁺ + e⁻ ⇌ [VOCl₂(H₂O)₃].", "ωB97M-V": 1.85, "PBE0-D3(BJ)": 1.68, "r²SCAN-D4": 1.07}, {"member": "fluoride", "note": "[VOF₂(H₂O)₃]⁺ + e⁻ ⇌ [VOF₂(H₂O)₃].", "ωB97M-V": 1.44, "PBE0-D3(BJ)": 1.23, "r²SCAN-D4": 0.65}], "agreement": {"margin": 0.05, "all methods": {"on_each_member's_sign": {"agree": 2, "disagree": 0}, "on_each_pair's_order": {"agree": 1, "disagree": 0}}, "PBE0-D3(BJ) against ωB97M-V": {"on_each_member's_sign": {"agree": 2, "disagree": 0}, "on_each_pair's_order": {"agree": 1, "disagree": 0}, "mean_difference": -0.19, "mean_absolute_difference_as_percent_of_the_mean_size": 11.6, "mean_absolute_difference_in_changes_between_members_as_percent_of_their_mean_size": 9.8}, "r²SCAN-D4 against ωB97M-V": {"on_each_member's_sign": {"agree": 2, "disagree": 0}, "on_each_pair's_order": {"agree": 1, "disagree": 0}, "mean_difference": -0.785, "mean_absolute_difference_as_percent_of_the_mean_size": 47.7, "mean_absolute_difference_in_changes_between_members_as_percent_of_their_mean_size": 2.4}}}, {"quantity": "standard potential against the hydrogen electrode, in V, with no outer waters", "methods_and_checks": ["Single points in def2-TZVPD and SMD water, with any CCSD(T) in a local approximation (DLPNO) and near its basis limit, on B3LYP-D4's structures and vibrations of the lowest forms that a learned potential proposed, at 25 °C. Each species' form was chosen by ωB97M-V, allowing for outer waters, and so needn't be its lowest without them, or in another method. Against 76 potentials that were measured, or follow from measured constants, ωB97M-V's values with no outer waters were 0.47 V off on average (83% of their mean size), with a mean error of +0.43. The other methods' average misses were: PBE0-D3(BJ) 0.36, r²SCAN-D4 0.27, LC-ωPBE-D3(BJ) 0.44, CCSD(T) 0.29 (on 12). Between like-charged cases that differ only in the ion or the ligand, the 104 changes were off by 29% of their measured mean size, and 99% of the 83 of 0.2 V or more had the right sign. Within one oxidation state, the 46 changes were off by 18% of their measured mean size, and 100% of the 35 of 0.2 V or more had the right sign. The check of ωB97M-V, whose marks were 0.3 V, 50% and 85%, was missed."], "members": [{"member": "chloride", "note": "[VOCl₂(H₂O)₃]⁺ + e⁻ ⇌ [VOCl₂(H₂O)₃].", "ωB97M-V": 2.33, "PBE0-D3(BJ)": 1.96, "r²SCAN-D4": 1.43, "LC-ωPBE-D3(BJ)": 2.22}, {"member": "fluoride", "note": "[VOF₂(H₂O)₃]⁺ + e⁻ ⇌ [VOF₂(H₂O)₃].", "ωB97M-V": 1.86, "PBE0-D3(BJ)": 1.55, "r²SCAN-D4": 1.0, "LC-ωPBE-D3(BJ)": 1.67}], "agreement": {"margin": 0.05, "all methods": {"on_each_member's_sign": {"agree": 2, "disagree": 0}, "on_each_pair's_order": {"agree": 1, "disagree": 0}}, "PBE0-D3(BJ) against ωB97M-V": {"on_each_member's_sign": {"agree": 2, "disagree": 0}, "on_each_pair's_order": {"agree": 1, "disagree": 0}, "mean_difference": -0.34, "mean_absolute_difference_as_percent_of_the_mean_size": 16.2, "mean_absolute_difference_in_changes_between_members_as_percent_of_their_mean_size": 12.8}, "r²SCAN-D4 against ωB97M-V": {"on_each_member's_sign": {"agree": 2, "disagree": 0}, "on_each_pair's_order": {"agree": 1, "disagree": 0}, "mean_difference": -0.88, "mean_absolute_difference_as_percent_of_the_mean_size": 42.0, "mean_absolute_difference_in_changes_between_members_as_percent_of_their_mean_size": 8.5}, "LC-ωPBE-D3(BJ) against ωB97M-V": {"on_each_member's_sign": {"agree": 2, "disagree": 0}, "on_each_pair's_order": {"agree": 1, "disagree": 0}, "mean_difference": -0.15, "mean_absolute_difference_as_percent_of_the_mean_size": 7.2, "mean_absolute_difference_in_changes_between_members_as_percent_of_their_mean_size": 17.0}}}]}